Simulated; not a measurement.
{"material": "Sn(100) on CaMoO₄(001) (scheelite structure)", "family": "metal films on oxides and halides", "design": {"metal": "Sn(100)", "substrate": "CaMoO4(001)"}, "interface": "Sn(100) on CaMoO₄(001) (scheelite structure)", "metal_structure": "β-tin", "model": "A clean film on a clean face, at 0 K. It is strained to a common cell with at least six of its atoms to a layer, and never to a smaller one or a multiple of that, even where the two lattices match, so it usually meets the face at many different sites. The work of adhesion is the work to part them, or twice the metal's surface energy if that is less. The contact angle follows from it by the Young–Dupré equation.", "method": "r²SCAN+rVV10 with PAW at 450 eV, in the DFT code. The learned potential PET-MAD searched for the face's reconstruction and the film's placing, and DFT relaxed the lowest that it found, with the ceramic's lower half held and the film's outer layers rigid. There is no dipole correction. Each material's crystal and surface energy, and an insulator's band edges, were calculated once beforehand, and aren't among this design's timed runs.", "check_against_measurements": {"summary": "The work of adhesion was compared with published wetting, mostly read at second hand (Harding 1970, Ogino 1973, Li 1992, Gladkikh 2015, and others). Nearly all is of liquid drops, whose works were divided by 0.78, the median ratio of the liquids' measured tensions to the calculated surface energies. On 46 pairs, changes were 0.73 J/m² off, against 0.84 for predicting none, but changes of substrate alone were no better than predicting none, and Fe, Co and Ni on silica came out about 1 J/m² too low. So the least change is supported only for a change of metal. A single contact angle, fitted to all pairs, does better, at 0.60. Pairs that reacted in the laboratory were left out, though some are allowed here, such as Ti on MgO. The angle was not scored, and the height and the barrier are unchecked. Three pairs that were found later, on Y₂O₃ and BaTiO₃, were missed by 0.4 to 0.6 J/m², and leave those figures nearly as they are. Only 16 of the listed crystals were compared, so the rest are unchecked, as are films of Sb, Bi and compounds.", "properties": {"work of adhesion": {"bar": "missed, with an error in a change of 0.73 J/m² where at most 0.45 was allowed, and 73% of signs right where 80% were needed", "least_change_taken_as_resolved": "0.8 J/m²"}}, "failed": {"a work of adhesion's change between two substrates": "an error in a change of 0.68 J/m², against a bar of 0.45 and 0.60 for predicting no change"}}, "warnings": ["To fit the cell, the film is strained by over 7% in one direction, far more than a thick film would hold. The work to part is that strained film's, while the metal's surface energy, which sets the contact angle and caps the work of adhesion, is the unstrained one.", "A barrier below about 1 eV may be no barrier at all, since r²SCAN's Fermi level stops near its own conduction edge, which lies up to 0.8 eV below HSE06's.", "There is no Hubbard U, and no spin unless the metal is a magnet, so electrons that pass to the oxide's cations are poorly described."], "work_of_adhesion_J_per_m2": 0.33, "work_to_part_J_per_m2": 0.33, "work_to_part_before_sides_relax_J_per_m2": 0.37, "work_to_part_by_PET_MAD_J_per_m2": 0.11, "given_back_as_sides_relax_J_per_m2": {"film": 0.03, "ceramic": 0.01}, "contact_angle_degrees": 116, "metal_surface_energy_J_per_m2": 0.59, "ceramic_surface_energy_mean_of_both_faces_J_per_m2": 0.72, "first_layer_above_highest_ceramic_atom_angstrom": 2.8, "first_layer_to_nearest_ceramic_atom": {"Sn–O": {"least_angstrom": 2.88, "mean_angstrom": 3.26, "film_atoms": 12, "film_atoms_near_the_least": 6, "near_means_within_angstrom": 0.35}, "Sn–Ca": {"least_angstrom": 3.72, "mean_angstrom": 4.35, "film_atoms": 12, "film_atoms_near_the_least": 4, "near_means_within_angstrom": 0.35}, "Sn–Mo": {"least_angstrom": 4.11, "mean_angstrom": 4.37, "film_atoms": 12, "film_atoms_near_the_least": 9, "near_means_within_angstrom": 0.35}}, "in_the_top_angstrom_of_a_cell_of_the_bare_face": "2 O and 1 Mo", "area_angstrom2": 108.2, "film_principal_strains": [0.0507, -0.0725], "angle_as_laid_between_film_shortest_in_plane_bond_and_face_shortest_repeat_degrees": 12.1, "k_mesh": [3, 3, 1], "electron_barrier_with_HSE06_edges_eV": 0.66, "ceramic_HSE06_gap_on_its_mesh_eV": 4.86, "barrier_range_over_the_middle_atoms_eV": 0.19, "barrier_definition": "The bulk's HSE06 conduction edge, lined up on the electrostatic potential at the slab's middle atoms, less the slab's r²SCAN+rVV10 Fermi level. The range is the span of those atoms' line-ups. That span is between single sites of a thin, relaxed slab, and isn't the mean's error. In 173 test designs the innermost atoms alone moved the mean by at most about 0.25 eV.", "bulk_HSE06_and_r2SCAN_edges_seconds_on_16_CPUs": 61, "crystals": ["CaMoO₄ is indexed in I41/a, with a = 5.202 Å, c = 11.306 Å, as DFT relaxed it. It started from the Crystallography Open Database's entry 1570754, which PET-MAD relaxed first."], "structure_relaxed_by_PET_MAD": {"cell_angstrom": [[-10.404, 0.0, 0.0], [-5.202, -10.404, 0.0], [0.0, 0.0, 33.208]], "elements": ["O", "O", "O", "O", "O", "O", "O", "O", "Ca", "Ca", "Ca", "Ca", "Mo", "Mo", "Mo", "Mo", "O", "O", "O", "O", "O", "O", "O", "O", "O", "O", "O", "O", "O", "O", "O", "O", "Ca", "Ca", "Ca", "Ca", "Mo", "Mo", "Mo", "Mo", "O", "O", "O", "O", "O", "O", "O", "O", "O", "O", "O", "O", "O", "O", "O", "O", "Ca", "Ca", "Ca", "Ca", "Mo", "Mo", "Mo", "Mo", "O", "O", "O", "O", "O", "O", "O", "O", "O", "O", "O", "O", "O", "O", "O", "O", "Ca", "Ca", "Ca", "Ca", "Mo", "Mo", "Mo", "Mo", "O", "O", "O", "O", "O", "O", "O", "O", "Sn", "Sn", "Sn", "Sn", "Sn", "Sn", "Sn", "Sn", "Sn", "Sn", "Sn", "Sn", "Sn", "Sn", "Sn", "Sn", "Sn", "Sn", "Sn", "Sn", "Sn", "Sn", "Sn", "Sn", "Sn", "Sn", "Sn", "Sn", "Sn", "Sn", "Sn", "Sn", "Sn", "Sn", "Sn", "Sn", "Sn", "Sn", "Sn", "Sn", "Sn", "Sn", "Sn", "Sn", "Sn", "Sn", "Sn", "Sn"], "positions_angstrom": [[-9.537, -1.442, 5.501], [-4.335, -1.442, 5.501], [-9.537, -6.644, 5.501], [-4.335, -6.644, 5.501], [-6.066, -3.759, 5.5], [-11.268, -3.759, 5.5], [-6.066, -8.961, 5.5], [-11.268, -8.961, 5.5], [-7.802, -5.202, 6.517], [-13.004, -5.202, 6.517], [-2.6, -0.0, 6.517], [-7.802, -0.0, 6.517], [-10.402, -2.601, 6.484], [-5.2, -2.601, 6.484], [-10.402, -7.803, 6.484], [-5.2, -7.803, 6.484], [-6.492, -1.713, 7.385], [-1.29, -1.713, 7.385], [-6.492, -6.915, 7.385], [-11.694, -6.915, 7.385], [-9.111, -3.49, 7.385], [-3.909, -3.49, 7.385], [-9.111, -8.692, 7.385], [-14.313, -8.692, 7.385], [-9.152, -0.841, 8.304], [-3.95, -0.841, 8.304], [-9.152, -6.043, 8.304], [-3.95, -6.043, 8.304], [-6.452, -4.362, 8.304], [-11.654, -4.362, 8.304], [-6.452, -9.564, 8.304], [-11.654, -9.564, 8.304], [-7.802, -2.601, 9.239], [-2.6, -2.601, 9.239], [-7.802, -7.803, 9.239], [-13.004, -7.803, 9.239], [-10.403, -5.202, 9.254], [-5.201, -5.202, 9.254], [-5.201, -0.0, 9.254], [-10.403, -0.0, 9.254], [-5.996, -1.262, 10.218], [-0.794, -1.262, 10.218], [-5.996, -6.464, 10.218], [-11.198, -6.464, 10.218], [-9.61, -3.94, 10.218], [-4.408, -3.94, 10.218], [-9.61, -9.142, 10.218], [-14.812, -9.142, 10.218], [-7.0, -3.948, 11.171], [-12.2, -3.955, 11.176], [-7.005, -9.145, 11.184], [-12.213, -9.136, 11.209], [-8.607, -1.24, 11.185], [-3.403, -1.248, 11.169], [-8.598, -6.466, 11.187], [-3.398, -6.469, 11.195], [-10.4, -2.609, 12.079], [-5.199, -2.607, 12.08], [-10.398, -7.801, 12.094], [-5.203, -7.81, 12.095], [-7.79, -5.206, 12.128], [-12.992, -5.21, 12.136], [-2.606, 0.001, 12.129], [-7.812, 0.006, 12.152], [-6.547, -0.834, 13.092], [-1.35, -0.848, 13.079], [-6.542, -6.048, 13.096], [-11.758, -6.065, 13.112], [-9.04, -4.367, 13.092], [-3.844, -4.379, 13.096], [-9.053, -9.557, 13.101], [-14.247, -9.549, 13.142], [-9.097, -1.728, 14.023], [-3.896, -1.741, 14.013], [-9.105, -6.948, 14.08], [-3.896, -6.954, 14.114], [-6.492, -3.462, 14.022], [-11.698, -3.481, 14.015], [-6.51, -8.683, 14.057], [-11.719, -8.675, 14.116], [-10.373, -5.17, 14.866], [-5.211, -5.184, 14.871], [-5.181, -0.022, 14.855], [-10.436, -0.035, 14.838], [-7.785, -2.583, 14.906], [-2.598, -2.614, 14.898], [-7.803, -7.816, 14.953], [-12.986, -7.778, 14.993], [-8.623, -3.75, 15.919], [-3.443, -3.781, 15.903], [-8.635, -8.997, 15.98], [-13.831, -8.922, 16.119], [-6.942, -1.394, 15.897], [-1.757, -1.432, 15.897], [-6.943, -6.643, 15.941], [-12.132, -6.583, 15.938], [-21.424, -14.566, 18.678], [-18.85, -9.424, 18.786], [-18.857, -16.323, 18.884], [-16.197, -11.133, 18.772], [-24.065, -12.926, 18.956], [-26.616, -18.062, 18.87], [-21.741, -17.8, 18.864], [-19.082, -12.551, 18.923], [-19.097, -19.435, 18.436], [-16.533, -14.348, 18.632], [-24.285, -16.03, 18.88], [-21.766, -10.888, 18.798], [-23.99, -16.375, 21.833], [-21.378, -11.166, 21.762], [-21.364, -18.111, 21.796], [-18.766, -12.899, 21.854], [-16.196, -14.628, 21.64], [-13.589, -9.441, 21.816], [-21.726, -14.303, 21.676], [-24.33, -19.494, 21.824], [-19.14, -16.023, 21.829], [-16.519, -10.813, 21.729], [-24.346, -12.561, 21.879], [-26.954, -17.761, 21.802], [-21.226, -14.69, 24.775], [-18.625, -9.488, 24.775], [-18.625, -16.424, 24.775], [-16.024, -11.222, 24.775], [-23.827, -12.956, 24.775], [-26.428, -18.158, 24.775], [-21.876, -17.725, 24.775], [-19.276, -12.523, 24.775], [-19.276, -19.459, 24.775], [-16.674, -14.257, 24.775], [-24.478, -15.991, 24.775], [-21.876, -10.789, 24.775], [-23.827, -16.424, 27.708], [-21.226, -11.222, 27.708], [-21.226, -18.158, 27.708], [-18.625, -12.956, 27.708], [-16.024, -14.69, 27.708], [-13.423, -9.488, 27.708], [-21.876, -14.257, 27.708], [-24.478, -19.459, 27.708], [-19.276, -15.991, 27.708], [-16.674, -10.789, 27.708], [-24.478, -12.523, 27.708], [-27.078, -17.725, 27.708]]}, "structure_relaxed_by_DFT": {"cell_angstrom": [[-10.404, 0.0, 0.0], [-5.202, -10.404, 0.0], [0.0, 0.0, 33.208]], "elements": ["O", "O", "O", "O", "O", "O", "O", "O", "Ca", "Ca", "Ca", "Ca", "Mo", "Mo", "Mo", "Mo", "O", "O", "O", "O", "O", "O", "O", "O", "O", "O", "O", "O", "O", "O", "O", "O", "Ca", "Ca", "Ca", "Ca", "Mo", "Mo", "Mo", "Mo", "O", "O", "O", "O", "O", "O", "O", "O", "O", "O", "O", "O", "O", "O", "O", "O", "Ca", "Ca", "Ca", "Ca", "Mo", "Mo", "Mo", "Mo", "O", "O", "O", "O", "O", "O", "O", "O", "O", "O", "O", "O", "O", "O", "O", "O", "Ca", "Ca", "Ca", "Ca", "Mo", "Mo", "Mo", "Mo", "O", "O", "O", "O", "O", "O", "O", "O", "Sn", "Sn", "Sn", "Sn", "Sn", "Sn", "Sn", "Sn", "Sn", "Sn", "Sn", "Sn", "Sn", "Sn", "Sn", "Sn", "Sn", "Sn", "Sn", "Sn", "Sn", "Sn", "Sn", "Sn", "Sn", "Sn", "Sn", "Sn", "Sn", "Sn", "Sn", "Sn", "Sn", "Sn", "Sn", "Sn", "Sn", "Sn", "Sn", "Sn", "Sn", "Sn", "Sn", "Sn", "Sn", "Sn", "Sn", "Sn"], "positions_angstrom": [[-9.537, -1.442, 5.501], [-4.335, -1.442, 5.501], [-9.537, -6.644, 5.501], [-4.335, -6.644, 5.501], [-6.066, -3.759, 5.5], [-11.268, -3.759, 5.5], [-6.066, -8.961, 5.5], [-11.268, -8.961, 5.5], [-7.802, -5.202, 6.517], [-13.004, -5.202, 6.517], [-2.6, -0.0, 6.517], [-7.802, -0.0, 6.517], [-10.402, -2.601, 6.484], [-5.2, -2.601, 6.484], [-10.402, -7.803, 6.484], [-5.2, -7.803, 6.484], [-6.492, -1.713, 7.385], [-1.29, -1.713, 7.385], [-6.492, -6.915, 7.385], [-11.694, -6.915, 7.385], [-9.111, -3.49, 7.385], [-3.909, -3.49, 7.385], [-9.111, -8.692, 7.385], [-14.313, -8.692, 7.385], [-9.152, -0.841, 8.304], [-3.95, -0.841, 8.304], [-9.152, -6.043, 8.304], [-3.95, -6.043, 8.304], [-6.452, -4.362, 8.304], [-11.654, -4.362, 8.304], [-6.452, -9.564, 8.304], [-11.654, -9.564, 8.304], [-7.802, -2.601, 9.239], [-2.6, -2.601, 9.239], [-7.802, -7.803, 9.239], [-13.004, -7.803, 9.239], [-10.403, -5.202, 9.254], [-5.201, -5.202, 9.254], [-5.201, -0.0, 9.254], [-10.403, -0.0, 9.254], [-5.996, -1.262, 10.218], [-0.794, -1.262, 10.218], [-5.996, -6.464, 10.218], [-11.198, -6.464, 10.218], [-9.61, -3.94, 10.218], [-4.408, -3.94, 10.218], [-9.61, -9.142, 10.218], [-14.812, -9.142, 10.218], [-7.006, -3.967, 11.122], [-12.208, -3.967, 11.122], [-7.007, -9.165, 11.123], [-12.21, -9.16, 11.128], [-8.612, -1.232, 11.116], [-3.411, -1.23, 11.114], [-8.609, -6.442, 11.134], [-3.406, -6.444, 11.133], [-10.413, -2.604, 12.088], [-5.212, -2.604, 12.087], [-10.415, -7.797, 12.103], [-5.213, -7.801, 12.101], [-7.809, -5.2, 12.113], [-13.011, -5.201, 12.111], [-2.615, 0.005, 12.103], [-7.818, 0.006, 12.105], [-6.572, -0.858, 13.041], [-1.37, -0.862, 13.038], [-6.574, -6.065, 13.063], [-11.775, -6.064, 13.064], [-9.059, -4.348, 13.058], [-3.859, -4.35, 13.053], [-9.061, -9.536, 13.052], [-14.266, -9.542, 13.056], [-9.122, -1.707, 13.916], [-3.918, -1.704, 13.905], [-9.128, -6.91, 13.972], [-3.924, -6.91, 13.973], [-6.522, -3.5, 13.917], [-11.723, -3.498, 13.918], [-6.531, -8.712, 13.932], [-11.732, -8.707, 13.953], [-10.427, -5.181, 14.884], [-5.227, -5.19, 14.88], [-5.216, -0.005, 14.843], [-10.423, -0.007, 14.846], [-7.819, -2.598, 14.795], [-2.621, -2.599, 14.793], [-7.827, -7.824, 14.826], [-13.021, -7.803, 14.84], [-8.667, -3.734, 15.824], [-3.477, -3.737, 15.808], [-8.668, -8.985, 15.843], [-13.863, -8.951, 15.875], [-6.98, -1.42, 15.782], [-1.792, -1.421, 15.787], [-6.958, -6.687, 15.836], [-12.16, -6.649, 15.837], [-21.374, -14.477, 18.384], [-18.858, -9.452, 18.779], [-18.876, -16.303, 18.802], [-16.163, -11.05, 18.589], [-24.088, -12.93, 18.849], [-26.556, -17.971, 18.672], [-21.678, -17.888, 18.692], [-18.923, -12.632, 18.853], [-18.927, -19.482, 18.75], [-16.455, -14.428, 18.389], [-24.125, -16.02, 18.807], [-21.668, -11.006, 18.568], [-24.034, -16.262, 21.746], [-21.483, -11.114, 21.565], [-21.48, -18.043, 21.663], [-18.823, -12.821, 21.777], [-16.285, -14.58, 21.418], [-13.625, -9.333, 21.724], [-21.561, -14.367, 21.42], [-24.222, -19.594, 21.73], [-19.025, -16.143, 21.741], [-16.356, -10.907, 21.572], [-24.227, -12.683, 21.776], [-26.774, -17.83, 21.643], [-21.22, -14.685, 24.677], [-18.619, -9.483, 24.677], [-18.619, -16.419, 24.677], [-16.018, -11.217, 24.677], [-23.821, -12.951, 24.677], [-26.422, -18.153, 24.677], [-21.871, -17.72, 24.677], [-19.27, -12.518, 24.677], [-19.27, -19.454, 24.677], [-16.669, -14.252, 24.677], [-24.472, -15.986, 24.677], [-21.871, -10.784, 24.677], [-23.821, -16.419, 27.611], [-21.22, -11.217, 27.611], [-21.22, -18.153, 27.611], [-18.619, -12.951, 27.611], [-16.018, -14.685, 27.611], [-13.417, -9.483, 27.611], [-21.871, -14.252, 27.611], [-24.472, -19.454, 27.611], [-19.27, -15.986, 27.611], [-16.669, -10.784, 27.611], [-24.472, -12.518, 27.611], [-27.073, -17.72, 27.611]]}, "run_times": ["search of a film's placings with PET-MAD (144 atoms): 178 s on 16 vCPUs (AMD EPYC).", "r²SCAN+rVV10 relaxation of a slab, 5 runs (48 to 144 atoms): 92 to 873 s each on 16 vCPUs (AMD EPYC, Intel Xeon).", "r²SCAN+rVV10 levels of a slab (144 atoms): 135 s on 16 vCPUs (AMD EPYC)."]}